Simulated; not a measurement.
{"formula": "LaFeO3", "space_group": "R-3c", "property": "effective masses", "method": {"name": "r²SCAN+U without spin–orbit coupling or phonons, as the bare bands' conductivity masses, averaged over each edge's carriers at 300 K", "program": "The DFT code and BoltzTraP2 26.3.1"}, "notes": ["A carrier's mass is the harmonic mean over directions.", "The distance to the next band is the least at one k-point, among the states within 0.1 eV of the edge.", "The moments are held in their order, which a real crystal may have lost at 300 K. Another order, even of nearly the same energy, can halve or double a heavy mass.", "These masses can depend strongly on the U, and with the same U two codes differed by a quarter in one of our tests. Real carriers in such a crystal may hop as small polarons, which are left out.", "Coordinates of k are in the reciprocal axes of the conventional cell.", "The remaining notes are on the crystal's structure and ground state.", "A real form can lie above another if it is made at high pressure or temperature. DFT can also misrank two forms, as r²SCAN puts rutile above anatase, and hcp Co above bcc.", "In our tests on oxides, the gap in r²SCAN with a U missed measured ones by 0.5 eV on average, and was about as often too wide as too narrow.", "r²SCAN+U can choose the wrong magnetic order, or give one to a crystal that really has none."], "caution": "Some of these results are doubtful; see the notes after them.", "structure": {"cell": {"a": 5.596, "c": 13.454}, "sites": [["La", "6a", 0, 0, 0.25], ["Fe", "6b", 0, 0, 0], ["O", "18e", 0.4301, 0, 0.25]], "relaxed_in": "r²SCAN+U (U = 2.5 eV on Fe)", "starting_structure": "a measured one from the Crystallography Open Database"}, "values": {"electron_mass_mₑ": 17, "electron_masses_by_direction_mₑ": {"in the ab plane": 19, "along c": 15}, "electron_density_of_states_mass_mₑ": 26, "effective_density_of_conduction_states_at_300_K_per_cm3": 3.3e+21, "conduction_bottom_at": "zone-boundary point k = (0.5, 0, 0.5)", "distance_to_the_next_conduction_band_of_its_spin_eV": 0.03, "hole_mass_mₑ": 1.1, "hole_masses_by_direction_mₑ": {"in the ab plane": 1.2, "along c": 0.98}, "hole_density_of_states_mass_mₑ": 3.5, "effective_density_of_valence_states_at_300_K_per_cm3": 1.6e+20, "valence_top_at": "zone-boundary point k = (0.5, 0, 0.5)", "distance_to_the_next_valence_band_of_its_spin_eV": 0.07}, "ground_state": {"method": "r²SCAN+U", "program": "dft", "energy_above_hull_meV_per_atom": 6, "magnetic_order": "antiferromagnetic"}, "notes_on_the_results": {"notes": ["The remaining notes are on the crystal's structure and ground state.", "The crystal lies 6 meV per atom above another structure of this formula, a measured one (COD 1561805) in space group Pnma."], "on_the_method": {"known_error": "We have no test on magnets or on bands as narrow as its electrons', whose masses depend strongly on the functional and the U, and whose real carriers often hop as small polarons."}}, "run_times": {"this_property": ["r²SCAN+U single point with band energies, 5 runs (10 atoms, 7×7×7 k-mesh, spin-polarised): from 7 s (bands at 74 k-points) to 19 s (bands at 265 k-points) on 16 vCPUs (AMD EPYC), summing to 75 s.", "BoltzTraP2, band interpolation and Boltzmann transport (10 atoms, 10 bands, 583 irreducible k-points): 10 s on 4 vCPUs (AMD EPYC).", "Together these used 21 vCPU-minutes."]}}